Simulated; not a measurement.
{"formula": "MgBe2Te3", "space_group": "Cc", "property": "point defect", "of": {"defect": "interstitial Be"}, "method": {"name": "r²SCAN+rVV10 supercell at one k-point, searched from several starting structures in PBEsol, corrected for its size, and set against HSE06's band edges", "program": "VASP 6.6.1, with our DFT code for the band edges and the permittivity, and pydefect 0.10.1 for the correction"}, "notes": ["Charges from +2 to −4 were calculated, in a supercell of 48 atoms whose images lie 11.0 Å apart. There, at one mean-value k-point, away from Γ, VASP relaxed 44 defect structures with PBEsol, and then, with r²SCAN+rVV10, the best at each charge that the defect held. A relaxation stops, often at its first step in the second functional, once it is predicted to gain under 4 meV more in the first or 8 meV in the second, and that gain is counted. One that runs out of steps may have up to 50 meV left. The size correction (after Kumagai and Oba) uses a static permittivity of 8.2 to 8.3 by axis.", "The remaining notes are on the crystal's structure and ground state.", "The gap in r²SCAN+rVV10 is typically 20 to 30% too narrow, by our tests.", "With spin–orbit coupling a gap in r²SCAN+rVV10 is usually too narrow, so it needn't be nearer the real one than the gap without."], "caution": "Some of these results are doubtful; see the notes after them.", "values": {"host_band_gap_eV": 2.76, "stable_charges": [2, 1, 0, -1, -2], "transition_levels": [{"charges": "+2/+1", "above_valence_band_eV": 1.4, "below_conduction_band_eV": 1.36}, {"charges": "+1/0", "above_valence_band_eV": 1.77, "below_conduction_band_eV": 0.98}, {"charges": "0/-1", "above_valence_band_eV": 2.4, "below_conduction_band_eV": 0.36}, {"charges": "-1/-2", "above_valence_band_eV": 2.42, "below_conduction_band_eV": 0.33}], "formation_energy_with_fermi_level_at_valence_band_top_eV": {"+2": 0.27, "+1": 1.67, "0": 3.45, "-1": 5.85, "-2": 8.27}, "formation_energy_with_fermi_level_in_mid_gap_eV": 3.03, "growth_for_these_energies": {"favours_the_defect": "most", "chemical_potentials_from_elements_at_0_K_eV": {"Be": 0.0}, "in_equilibrium_with": ["the phases into which the crystal would decompose, in its place", "elemental Be"]}, "opposite_growth": {"chemical_potentials_from_elements_at_0_K_eV": {"Be": -0.83}, "in_equilibrium_with": ["the phases into which the crystal would decompose, in its place", "solid BeTe from the Materials Project", "solid MgTe from the Materials Project", "solid MgTe₂ from the Materials Project"], "adds_to_formation_energy_eV": 0.83}, "unpaired_electrons": {"+2": 0, "+1": 1, "0": 0, "-1": 1, "-2": 0}}, "structure": {"cell": {"a": 7.219, "b": 12.614, "c": 7.152, "beta": 108.58}, "sites": [["Mg", "4a", 0, 0.0862, 0], ["Be", "4a", 0.0011, 0.4165, 0.9937], ["Be", "4a", 0.497, 0.2427, 0.9929], ["Te", "4a", 0.3554, 0.3986, 0.0976], ["Te", "4a", 0.3602, 0.233, 0.6262], ["Te", "4a", 0.4034, 0.08, 0.1295]], "relaxed_in": "r²SCAN+rVV10", "starting_structure": "a calculated one from the Alexandria database"}, "ground_state": {"method": "r²SCAN+rVV10", "program": "our DFT code", "energy_above_hull_meV_per_atom": 45, "magnetic_order": "none"}, "notes_on_the_results": {"notes": ["Aligned by the mean electrostatic potential, HSE06's valence-band top lies 0.28 eV below r²SCAN+rVV10's, and its conduction-band bottom 0.11 eV above r²SCAN+rVV10's, whose gap is 2.37 eV with the supercell's settings. These values leave out spin–orbit coupling, which narrows the ground state's gap by 0.26 eV. Unless it is said below, a deep level stays put while those edges move, so its depth changes by that edge's shift.", "At a charge of +2, it has 4 Te at 2.50 to 2.56 Å, 2 Be at 2.93 to 2.96 Å and 1 Mg at 3.05 Å. At a charge of +1, with one unpaired electron and 55% of the atoms' spin on one Be, it has 3 Te at 2.47 to 2.59 Å, 2 Be at 2.49 to 2.58 Å and 2 Mg at 2.71 to 2.97 Å. At a charge of 0, it has 2 Be at 2.20 to 2.46 Å, 2 Te at 2.41 to 2.57 Å and 2 Mg at 2.64 to 2.80 Å. At a charge of −1, with one unpaired electron and 69% of the atoms' spin on two Be, it has 2 Be at 2.13 to 2.69 Å, 2 Te at 2.38 to 2.59 Å and 2 Mg at 2.57 to 2.81 Å. At a charge of −2, it has 2 Be at 2.06 to 2.08 Å, 1 Te at 2.43 Å and 2 Mg at 2.62 to 2.77 Å, and one Mg atom has moved 1.6 Å towards it.", "These energies put the crystal 45 meV per atom above its competing phases of other formulas, so it is taken as level with them, which narrows the chemical potentials' range or fixes them.", "At a charge of +1 the defect can capture a hole from the valence-band top, which frees 1.40 eV. Its luminescence isn't settled, since the runs of the two charges have the added atom or a neighbour in quite different places, which may be other forms, or only other sites of the same kind, so these numbers are only for information. The atoms then move, and give 1.05 eV to phonons, so the emission peaks at 0.35 eV. Of that relaxation, 0.16 eV is the correction for the cell's size, mostly for the ions' polarisation beyond it. The motion and its forces are only those within the cell. By the forces that set off that motion, the phonons' mean energy is 23 meV, and so the Huang–Rhys factor is 45. That makes the band 0.37 eV wide at half its height in the cold, and 0.57 eV at 300 K. The two states' parabolas cross 0.03 eV up, which is the classical barrier to capture without light. Any error in HSE06's gap passes into these energies. The atoms' path between the two charges isn't known, so the phonons' energy, the Huang–Rhys factor and the barrier can't be trusted. By these energies so much of what the capture frees goes to phonons that it would hardly give light, so its peak and width are only for information. In our tests in GaN, this method's emission peaks were 0.15 to 0.9 eV too low.", "At a charge of −1 or −2 the defect has more electrons than its kind usually holds. The extra electrons may be trapped on the host's atoms beside it, and no run shows whether they would be lower if trapped far away. At charges of +2, 0, −2 and −4, 17 of the structures began with this Be exchanged with a nearby Mg, or in a further void, between cations. Low-lying results were relaxed at neighbouring charges too. At least one of those runs didn't settle, or rearranged the whole cell, and is left out. The promising ones were relaxed with r²SCAN+rVV10 too, and were to count only where they lay over 0.05 eV below the best other structure. In VASP's runs with r²SCAN+rVV10, those led to a lower structure than the rest of the search did, by 0.35 eV at +1, 0.28 eV at 0 and 0.40 eV at −1. At +1, 0 and −1 this Be still lies between the sites, and has taken no other element's. No barrier between the forms was calculated, so a higher one may persist, with other levels. At +2 a structure with this Be on Mg's site and one with it as an ordinary interstitial are about equally low, so which of them the defect takes is uncertain. Once this Be has the site of one Mg, and that atom lies about 4.5 Å away or more, the two are taken as separate defects, and aren't counted here. Those may together cost less.", "Where this defect's charge is −2, −3 or −4, an atom has left its site, or a carrier lies some way off, so the defect has no clear centre. The size correction's point charge is then put at whichever of several places, among the defect's parts, makes the correction largest. One point charge describes so extended a defect only roughly, so those energies and their levels are less sure.", "With the Fermi level at the valence-band top, the formation energy is 12.10 eV at a charge of −3 and 15.78 eV at −4. By these runs those charges are never stable, and in a larger cell the defect may not keep them.", "The charge −1 is stable by only 0.01 eV, which is within this method's error, so it may not be stable at all. Each charge's spin was chosen at a k-point that splits degenerate levels, and in PBEsol unless another came close there, so a higher one may be the true one. Only its likeliest places were calculated, so a lower one may have been missed. Only the nearest neighbours are listed, so longer bonds may be left out. HSE06 often makes so wide a gap too narrow, by a few tenths of an eV or, in the widest, by over 2 eV, so levels may lie further from one edge or both than is given, and one just inside the true gap may be missed. The edges' error also passes into the formation energies of charged states, and of those with a shallow or localised carrier."], "on_the_method": {"known_error": "This sort of defect wasn't checked systematically, but donors' levels deeper than 0.1 eV were 0.4 eV from measured ones on average, and anion vacancies' 0.6 eV; formation energies were 0.5 eV off for Schottky and Frenkel pairs, nearly all in halides, and a like calculation of neutral oxygen vacancies was 0.8 eV off."}}, "run_times": {"this_property": ["Our DFT code, r²SCAN single point, 2 runs (12 atoms): 15 s (36 k-points) and 30 s (135 k-points) on 4 vCPUs (AMD EPYC).", "Our DFT code, r²SCAN single point with band energies (12 atoms, 36 k-points, bands at 79 k-points): 15 s on 16 vCPUs (AMD EPYC).", "Our DFT code, r²SCAN single point with band energies, 2 runs (12 atoms, 36 k-points): 17 s (bands at 8 k-points) and 21 s (bands at 20 k-points) on 4 vCPUs (AMD EPYC).", "Our DFT code, HSE06 single point with band energies (12 atoms, 36 k-points, bands at 1 k-point): 4.2 min on 16 vCPUs (Intel Xeon).", "Our DFT code, r²SCAN single point with band energies (12 atoms, 4×4×4 k-mesh, bands at 4 k-points): 16 s on 4 vCPUs (Intel Xeon 6975P-C).", "Our DFT code, r²SCAN DFPT Γ-point phonons, permittivity and Born charges with their ground state (12 atoms, 60 k-points, further k-points of its own for the field's response): 6.7 min on 4 vCPUs (Intel Xeon Platinum 8488C).", "pydefect, finite-size charge corrections, 46 runs: 2 to 4 s each on 4 vCPUs, summing to 1.9 min.", "Its runs, timed or not, include those on the perfect crystal, and any on an element, but not those behind its hull of competing phases."]}}